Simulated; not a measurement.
{"property": "the formation energy and dipole of a step, from a vicinal face", "crystal": "fcc Rh", "terrace": "(110)", "step": "the step along [1-12]", "vicinal_face": "(7 5 -1)", "PBEsol_sizes_ang": {"terraces' width": 6.54, "step's period": 4.62, "step's height": 1.33}, "series": ["The step along [1-12] on Rh(110), by the terraces' width", "The step along [1-12] between (110) terraces, on the (7 5 -1) faces of fcc crystals, by the crystal"], "method": "Plane-wave PAW DFT in VASP 6.6.1, in r²SCAN+rVV10, PBEsol, RPBE and LDA, with the dataset Rh (made for PBE), a cutoff of 400 eV and 0.3 eV of first-order Methfessel–Paxton smearing, from which the energies are extrapolated to none. In rVV10, b is 11.95. PBEsol relaxed the atoms, keeping their symmetry, until no force passed 0.005 eV/Å, with rough real-space projectors and 27 k-points in the whole zone. Each method's energy is a single point on that structure, stretched to the method's own bulk lattice, on 125 k-points in PBEsol and as dense a mesh in the others. Each slab's energy includes a small correction for the truncation of its Ewald sum. The runs have no spin. There is no spin–orbit, zero-point or thermal term. No reconstruction was tried, though some real faces and edges have one.", "definitions": "A vicinal face is a regular staircase of terraces and steps, each one layer high. The step's energy is the face's energy less that of its terraces, for each period or length of step, so it includes the steps' interaction at this spacing. The terraces' part is read from a straight line through the energies of relaxed flat slabs of 6 to 19 layers, whose single points have 1080 k-points, at as many Rh atoms for the area projected on the terrace. That fit, and the mean that gives the terrace's work function, weight the thicker slabs more. The dipole is the fall in the work function from the flat terrace's, times the face's area for each period of step and the vacuum's permittivity, and is positive with its positive end outward. Each slab was cut from the bulk crystal with a centre of inversion, so that its two faces are alike, and no atom is held. Lengths are in Å, and atoms are listed from the outermost in. Neighbours are those within 3.20 Å as cut. An atom's move and the mean change in its distances to them are from the slab as cut. Its d centre is the mean energy of its filled d states, relative to the Fermi level.", "known_errors": "This method missed our check against 13 measured step energies, some of which are free energies at high temperature. r²SCAN+rVV10's median error was 17% (PBEsol 11%, LDA 14%, RPBE 41%), within our mark of 20%, but only 61% of clearly different pairs came in the right order, where we asked for 80%. Its eight values on Cu, Ag, Pt and Pb were all within 20%, and two on TiN(100) within 31%. On Nb(110) it was five times the measured value, whose surface probably held oxygen. Its dipoles were 28% under the measured one on Cu(111), and 76% under on Pt(111). In PBEsol tests, steps' energies on Cu(111), Cu(100), Ru(0001), Mo(110) and Ir(111) stayed within ±1.5% in slabs 16 to 24 Å thick. Al's were up to 17% higher at 18 Å than at 24 Å with a denser k-mesh and wider smearing, and their dipoles were up to 3.5 times as large, or of the other sign. From 24 to 36 Å, four of Al's then stayed within ±3%, though their dipoles still moved by 10 to 28%. One on Ir(110) varied by ±9% from 18 to 30 Å, one on Pb(100) by ±10% from 18 to 24 Å, and one on Pb(111) by ±13% from 18 to 36 Å. On wide terraces of Cu and Ag, a k-mesh 1.7 times as dense each way moved them by 1 to 3%. Relaxing in each method moved those on Cu, Ru, Mo and TiN(100) by at most 0.5%. None of 13 steps found a lower structure when shaken in a cell twice as long.", "step_energy_meV_per_period": {"r²SCAN+rVV10": 298, "PBEsol": 293, "RPBE": 235, "LDA": 304}, "step_energy_meV_per_ang": {"r²SCAN+rVV10": 64.1, "PBEsol": 63.4, "RPBE": 49.8, "LDA": 66.1}, "changes_in_PBEsol's_energy_per_period_in_numerical_checks": {"a slab about 13 Å thick in place of 18": "+19 meV (6%)", "a k-mesh about 1.25 times as coarse each way": "-1 meV (0%)", "the two flat slabs of the nearest thicknesses in place of the line through all": "-2 meV (1%)"}, "trial_with_spin": "In r²SCAN+rVV10, on the relaxation's k-mesh and begun with 1 μB on each transition-metal atom, the thinner slab kept up to 0.68 μB on an atom, and changed in energy by -12 meV for each period of step, with its terrace and all that lies beneath.", "vicinal_face's_surface_energy_J_per_m2": {"r²SCAN+rVV10": 3.099, "PBEsol": 2.97, "RPBE": 2.217, "LDA": 3.184}, "vicinal_face's_work_function_eV": {"r²SCAN+rVV10": 4.66, "PBEsol": 4.71, "RPBE": 4.44, "LDA": 4.98}, "step_dipole_debye_per_period": {"PBEsol": -0.019, "RPBE": -0.026, "LDA": -0.017}, "change_in_PBEsol's_dipole_on_the_thinner_slab": "-0.024 debye", "in_PBEsol": {"missing_neighbours_per_period_beyond_the_terraces'": 1.0, "estimate_from_the_terrace's_energy_and_square_roots_of_neighbour_counts_meV_per_period": 314, "fall_in_the_step's_energy_by_relaxation_meV_per_period": 16, "slab": {"face": "(7 5 -1)", "atoms": {"Rh": 40}, "thickness_in_the_terrace's_layers": 13.3, "cell_ang": [[4.622, 0.0, 0.0], [2.311, 6.672, 0.0], [0.0, 0.0, 29.0]], "upper_face's_atoms_that_lack_neighbours": ["Rh at 2.27 1.58 22.83; 6 neighbours; moved by -0.04 -0.02 -0.17; bonds -3.0%; d centre -2.24 eV", "Rh at 3.08 6.16 22.44; 7 neighbours; moved by +0.00 +0.02 -0.12; bonds -2.3%; d centre -2.41 eV", "Rh at 1.57 3.99 22.05; 8 neighbours; moved by +0.03 -0.01 -0.08; bonds -1.4%; d centre -2.52 eV", "Rh at 4.59 1.88 21.69; 10 neighbours; moved by -0.03 +0.01 +0.00; bonds -0.6%; d centre -2.77 eV", "Rh at 5.40 6.37 21.27; 11 neighbours; moved by +0.01 -0.04 +0.02; bonds -0.6%; d centre -3.01 eV", "Rh at 3.87 4.25 20.85; 11 neighbours; moved by +0.01 -0.02 +0.03; bonds -0.4%; d centre -2.99 eV"]}}, "terrace's_surface_energy_J_per_m2": {"r²SCAN+rVV10": 3.007, "PBEsol": 2.876, "RPBE": 2.143, "LDA": 3.087}, "terrace's_work_function_eV": {"r²SCAN+rVV10": 4.63, "PBEsol": 4.69, "RPBE": 4.4, "LDA": 4.96}, "bulk_lattices_ang": {"r²SCAN+rVV10": {"a": 3.795}, "PBEsol": {"a": 3.774}, "RPBE": {"a": 3.848}, "LDA": {"a": 3.754}}, "doubts": ["Some of these results are doubtful; see the notes after them."], "notes_on_the_results": {"doubts": ["In r²SCAN+rVV10, spin lowers the thinner slab by 12 meV for each period of step, so that method's values, which are without spin, aren't of its lowest state. The other methods weren't tried with spin.", "The thinner slab moves PBEsol's dipole of -0.019 debye by 0.024, so the dipoles are only rough."]}, "run_times": ["r²SCAN+rVV10 fit of a bulk lattice, in VASP (1 atoms): 94 s on 16 vCPUs (AMD EPYC).", "PBEsol fit of a bulk lattice, in VASP (1 atoms): 28 s on 16 vCPUs (Intel Xeon).", "RPBE fit of a bulk lattice, in VASP (1 atoms): 28 s on 16 vCPUs (AMD EPYC).", "LDA fit of a bulk lattice, in VASP (1 atoms): 46 s on 16 vCPUs (AMD EPYC).", "PBEsol relaxation of a slab, in VASP (40 atoms): 492 s on 32 vCPUs (AMD EPYC).", "r²SCAN+rVV10 single point of a slab, in VASP (40 atoms): 5,882 s on 32 vCPUs (Intel Xeon).", "PBEsol relaxation of a slab, in VASP, 15 runs (6 to 29 atoms): 149 to 2,265 s each on 16 vCPUs (AMD EPYC, Intel Xeon).", "r²SCAN+rVV10 single point of a slab, in VASP, 16 runs (6 to 29 atoms): 374 to 4,604 s each on 16 vCPUs (AMD EPYC, Intel Xeon).", "PBEsol single point of a slab, in VASP, 2 runs (40 atoms): 642 to 1,437 s each on 32 vCPUs (AMD EPYC, Intel Xeon).", "PBEsol single point of a slab, in VASP, 15 runs (6 to 29 atoms): 206 to 2,287 s each on 16 vCPUs (AMD EPYC, Intel Xeon).", "RPBE single point of a slab, in VASP (40 atoms): 1,618 s on 32 vCPUs (AMD EPYC).", "RPBE single point of a slab, in VASP, 14 runs (6 to 19 atoms): 170 to 1,682 s each on 16 vCPUs (AMD EPYC).", "LDA single point of a slab, in VASP (40 atoms): 1,882 s on 32 vCPUs (AMD EPYC).", "LDA single point of a slab, in VASP, 14 runs (6 to 19 atoms): 179 to 2,414 s each on 16 vCPUs (AMD EPYC, Intel Xeon)."]}